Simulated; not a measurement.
{"formula": "HfNi4As2", "space_group": "P4_2/mnm", "property": "relaxed structure and formation energy", "method": {"name": "r²SCAN", "program": "dft", "known_error": "On compounds other than oxides and halides in our tests, it missed measured formation enthalpies by 0.06 eV per atom and volumes by 1.6% on average. Its competing phases and elements may have used any of our builds. Put on one zero, their energies agreed within 0.13 meV per atom in nine of ten, but about one magnetic run in fifty ended in another state."}, "notes": ["A learned potential took the relaxation's first steps, and DFT finished it. No distortion of lower symmetry was looked for, except any that an order of spins or orbitals brings, so the crystal may be unstable against one.", "The values with spin–orbit coupling rest on a further run, with no atom moved. All the others leave it out.", "The hull is built from a list of measured and predicted phases of these elements, in the same method. Most of those were relaxed by a learned potential and then loosely by DFT, which in a few left the potential's cell as it was.", "In our tests the cohesive energies of 22 transition metals missed by 0.4 eV per atom on average, and a compound carries its elements' errors in proportion.", "The states at the Fermi level are averaged over about 0.1 eV.", "The formation energy is relative to hcp Hf, ferromagnetic fcc Ni and black As (not its usual form).", "Our list of phases has no other structure of this formula, so none was compared."], "values": {"formation_energy_eV_per_atom": -0.506, "energy_above_hull_meV_per_atom": 12, "cohesive_energy_eV_per_atom": 4.89, "band_gap_eV": 0.0, "states_at_fermi_level_per_eV_per_atom": 0.84, "unenhanced_sommerfeld_coefficient_mJ_per_K2_per_mol_of_atoms": 1.99, "density_g_per_cm3": 10.26, "volume_Å3_per_atom": 13.02, "magnetic_order": "none", "formation_energy_with_spin_orbit_eV_per_atom": -0.504, "band_gap_with_spin_orbit_eV": 0.0, "states_at_fermi_level_with_spin_orbit_per_eV_per_atom": 0.84, "dimensions_of_bonding": 3, "is_polar": false, "nearest_neighbours_Å": {"Ni–As": 2.32, "Hf–As": 2.81}, "neighbours": {"Hf": "6 As (2 at 2.81 and 4 at 2.84 Å), 12 Ni (4 at 3.07 and 8 at 3.10 Å) and 2 Hf at 3.72 Å [HfAs₆ octahedron, angles 82 to 98°]", "Ni": "3 As (1 at 2.32 and 2 at 2.34 Å), 6 Ni (1 at 2.51, 1 at 2.53 and 4 at 2.58 Å) and 3 Hf (1 at 3.07 and 2 at 3.10 Å)", "As": "6 Ni (2 at 2.32 and 4 at 2.34 Å) and 3 Hf (1 at 2.81 and 2 at 2.84 Å)"}, "lowest_mixture_of_other_formulas": [{"formula": "Hf3Ni7As4", "space_group": "C2/m", "share_of_atoms": 0.667, "formation_energy_eV_per_atom": -0.669, "structure_is_by_analogy": true}, {"formula": "Ni12As5", "space_group": "I4/m", "share_of_atoms": 0.324, "formation_energy_eV_per_atom": -0.224, "structure_is_by_analogy": true}, {"formula": "Ni", "share_of_atoms": 0.009}], "energy_above_that_mixture_meV_per_atom": 12}, "structure": {"cell": {"a": 7.003, "c": 3.716}, "sites": [["Hf", "2a", 0, 0, 0], ["Ni", "8i", 0.1564, 0.5899, 0], ["As", "4f", 0.2833, 0.2833, 0]], "relaxed_in": "r²SCAN", "before_relaxation": {"source": "a calculated one from the Materials Project", "space_group": "P4_2/mnm", "cell": {"a": 6.988, "c": 3.72}, "sites": [["Hf", "2a", 0, 0, 0], ["Ni", "8i", 0.156, 0.5907, 0], ["As", "4f", 0.2836, 0.2836, 0]]}}, "notes_on_the_results": {"notes": ["Through its 6 As, Hf shares edges with 2 Hf and 12 Ni, and corners with 8 Hf (Hf–As–Hf 139°) and 12 Ni. Through its 3 As, Ni shares edges with 3 Hf and 1 Ni, and corners with 3 Hf and 13 Ni (Ni–As–Ni 67 to 147°).", "The relaxed crystal is itself among the listed phases, one from the Materials Project, and the Materials Project or the COD lists a sample in its space group.", "No lower state came from starting with parallel or opposed spins."]}, "run_times": {"relaxation_and_ground_state": ["r²SCAN single point, 8 runs (14 atoms): from 13 s (224 k-points, light settings) to 44 s (224 k-points, spin-polarised, light settings) on 4 vCPUs, summing to 3.5 min.", "r²SCAN single point, 10 runs (spin-polarised, light settings): from 8 s (14 atoms, 224 k-points) to 45 s (28 atoms, 128 k-points) on 16 vCPUs (AMD EPYC), summing to 3.0 min.", "r²SCAN relaxation (14 atoms, 216 k-points, 5 steps): 14 s on 16 vCPUs (AMD EPYC).", "r²SCAN single point with band energies (14 atoms, 224 k-points, bands at 138 k-points): 9 s on 16 vCPUs (AMD EPYC).", "r²SCAN single point with density of states (14 atoms, 108 k-points, 864-point k-mesh for the density of states): 11 s on 16 vCPUs (AMD EPYC).", "r²SCAN+SOC single point with density of states (14 atoms, 108 k-points, 864-point k-mesh for the density of states): 49 s on 16 vCPUs (AMD EPYC).", "Together these used 83 vCPU-minutes."]}}